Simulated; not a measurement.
{"formula": "CaCu6Ga6", "space_group": "Immm", "property": "Bader charges", "method": {"name": "r²SCAN, with Bader's analysis of the density", "program": "our DFT code", "known_error": "In our tests on over 100 crystals, our DFT code's and VASP's mean charges of an element differed by 0.01 e in the median, and by about 0.3 e at most, in perchlorates, where our DFT code's match a calculation with all the electrons."}, "notes": ["Sites are numbered by element in the order of the structure's list, and are given only where an element's atoms differ by 0.05 e or more.", "A Bader charge is not an oxidation state: in a salt it's usually smaller, and in an alloy it also counts how the atoms share the space.", "Our own script averages the atoms' charges, and gives any maximum of the density on a bond between two like atoms of a non-metal or metalloid to those atoms.", "Electrons between the atoms, as in an electride, count as an atom's unless the density has a maximum there."], "values": {"mean_charges_e": {"Ca": 1.32, "Cu": -0.23, "Ga": 0.01}, "charges_of_unlike_sites_e": {"Ga1": -0.02, "Ga2": 0.07, "Ga3": -0.02}, "mean_basin_volumes_Å3": {"Ca": 12.7, "Cu": 13.3, "Ga": 15.7}}, "structure": {"cell": {"a": 5.063, "b": 8.508, "c": 8.679}, "sites": [["Ca", "2a", 0, 0, 0], ["Cu", "4h", 0, 0.2651, 0.5], ["Cu", "8k", 0.25, 0.25, 0.25], ["Ga", "4g", 0, 0.3474, 0], ["Ga", "4i", 0, 0, 0.3489], ["Ga", "4j", 0.5, 0, 0.1975]], "relaxed_in": "r²SCAN", "starting_structure": "a calculated one from the Alexandria database"}, "ground_state": {"method": "r²SCAN", "program": "our DFT code", "energy_above_hull_meV_per_atom": 0, "magnetic_order": "none"}, "run_times": {"this_property": ["Our DFT code, r²SCAN single point with Bader charges (13 atoms, 500 k-points): 16 s on 16 vCPUs (AMD EPYC)."]}}